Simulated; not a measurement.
{"material": "amorphous SiO₂/largely crystalline HfO₂ with an oxide layer of 50% Dy and 50% Sr", "family": "dipole layers between amorphous silica and largely crystalline hafnia", "design": {"dopant": "Dy", "codopant": "Sr", "share": 50}, "added_cations_1e14_per_cm2": {"Dy": 3.63, "Sr": 3.63}, "method": "Learned potentials made this structure. NEP89 quenched the two films, and PET-MAD relaxed them, and then, with every mass set to 25 u, melted the middle of the stack at 5000 K, held it at 3200 K for 4.5 ps, cooled it to 1400 K in 9 ps and then to 100 K, and relaxed it. r²SCAN in our DFT code at 500 eV (PAW, Γ point, dipole correction) then relaxed it for up to 12 steps, towards 0.12 eV/Å. Atoms tagged 0 stayed where the potentials put them, and those tagged 2 moved as one body. The undoped stacks' and crystalline oxides' values were calculated beforehand in our DFT code, with the same PAW files. A threshold shift is the vacuum step of a blank, which is the same stack with a layer of HfO₂, less this stack's. The learned potential is poor for open 4f shells, so it melted Y in place of Dy, and only the DFT relaxation tells the two apart. There Dy is trivalent, with its 4f electrons held in the core, so their levels are left out of the gap.", "check_against_measurements": "This method missed its check: for six elements, differences between mean shifts were 0.32 V off, where 0.25 was allowed and predicting no change gives 0.44. That supports a large change's direction, and not its size. The other quantities are unchecked. Measured with Dy alone, in other stacks: about −0.25 V from a 1 nm cap, of which an unknown share reached the interface (Van Elshocht et al., Journal of Vacuum Science and Technology B 27, 209, 2009). Measured with Sr alone, in other stacks: the most negative of five caps of unknown dose (Kirsch et al., Applied Physics Letters, 2008), whose shifts were 0.25 to 0.6 V in size (Sivasubramani et al., VLSI Symposium 2007).", "limits": "There is no silicon channel, gate metal or fixed charge, and the layer was put at the interface by hand. The potentials have no explicit long-range electrostatics. PET-MAD's energies favour large dipoles more than r²SCAN's do, so it probably exaggerates differences between layers. The slab's free faces can set its gap. The melt's height is fixed by an assumed volume for each oxide, which the added thickness mostly repeats.", "note": "This is one small glass. Its step scatters from glass to glass by 0.6 to 1.2 V, depending on the layer, so only the mean of many is a prediction. A state's shares are as our DFT code divides it among the atoms, and another division would give other shares.", "caution": "Some of these results are doubtful; see the notes after them.", "zero_of_the_shifts": "The blank only adds HfO₂ to HfO₂, which should shift nothing, yet its vacuum step lies 0.26 ± 0.05 V from that of the stack with no layer, for an unknown cause. So the zero of these shifts is unsure by about that much, and those from the blank were mostly more negative than the measured ones.", "threshold_shift_of_all_cells_V": {"mean": -0.905, "standard_error": 0.085, "cells": 127, "mean_from_the_stack_with_no_layer": -0.65}, "r2SCAN": {"vacuum_step_hafnia_less_silica_eV": -0.789, "slab_gap_eV": 4.115, "highest_filled_state_shares": {"Si": 0.04, "O": 0.95, "Hf": 0.0, "Sr": 0.01, "Dy": 0.0}, "lowest_empty_state_shares": {"Si": 0.0, "O": 0.39, "Hf": 0.61, "Sr": 0.0, "Dy": 0.0}, "threshold_shift_V": -1.233, "largest_force_left_eV_per_angstrom": 0.11, "dopants": {"Dy": {"effective_coordination_number": 6.14, "oxygen_bond_angstrom": 2.312, "share_of_its_oxygens_on_Si": 0.55, "share_of_its_oxygens_on_Hf": 0.59}, "Sr": {"effective_coordination_number": 5.04, "oxygen_bond_angstrom": 2.546, "share_of_its_oxygens_on_Si": 0.79, "share_of_its_oxygens_on_Hf": 0.32}}, "Si_O_Si_bridges": 40, "oxygens_on_one_Si": 16, "O_O_bonds": 0}, "structure_from_the_learned_potentials": {"cell_angstrom": [10.5, 10.5, 29.0], "elements": "Si O Si O Si O Si Si O O O Si O Si O O O Si O O O O Si O Si O O O O Si O O O O O O Si Si Si Si Si O O O O O Si O O O O O O O O O Si O O O Si Si O O O Si O Si O O Si Si O O Hf Hf O O Hf O Hf O O O O Hf Hf O Hf O Hf O O Hf O O O O O Hf O Hf O O O O Hf O O O O Hf O O Hf O O Hf Hf O O Hf O Hf Hf O Hf O O O Hf O O O Hf O O O O O O Hf Hf O O Sr O O Sr Sr Sr Dy O O O Dy O O O O Dy Dy", "tags": "010100001111110111111101100110010010111010000111100000100001010011010010121221122121122112221112211121211111221211112211122212121221221222121222111111111111111111", "positions_angstrom": [[3.743, 9.258, 7.185], [6.362, 4.704, 9.413], [0.996, 9.025, 6.344], [5.046, 3.101, 10.916], [5.669, 6.847, 7.351], [3.729, 0.395, 7.399], [1.188, 6.043, 6.024], [9.689, 3.949, 5.793], [8.538, 0.135, 13.132], [2.758, 8.074, 12.63], [1.536, 10.364, 13.176], [8.729, 1.421, 9.292], [1.842, 6.955, 9.808], [2.108, 5.371, 10.181], [6.398, 7.084, 8.776], [8.334, 7.372, 13.464], [4.742, 2.235, 13.09], [7.225, 7.465, 12.287], [0.639, 4.67, 9.714], [8.777, 0.168, 10.383], [5.756, 7.115, 12.837], [3.268, 5.871, 15.15], [3.985, 4.706, 6.146], [0.82, 2.123, 14.082], [2.872, 6.62, 16.538], [5.349, 4.508, 5.22], [6.988, 3.467, 7.054], [9.019, 2.764, 10.071], [6.668, 1.129, 11.557], [10.188, 5.199, 8.458], [9.614, 4.097, 7.42], [4.202, 0.407, 11.162], [8.946, 6.193, 8.743], [3.477, 3.138, 6.384], [2.148, 5.092, 11.745], [4.702, 2.614, 8.466], [4.786, 1.484, 14.536], [7.827, 0.012, 11.719], [4.919, 3.855, 9.52], [4.295, 1.884, 7.081], [1.649, 0.814, 14.524], [2.595, 9.152, 6.036], [4.532, 5.652, 7.396], [8.241, 4.316, 5.087], [0.747, 9.041, 7.954], [3.51, 4.761, 9.561], [9.694, 7.947, 14.156], [7.117, 8.977, 11.61], [1.102, 0.226, 15.96], [8.18, 1.117, 6.049], [0.695, 7.567, 5.677], [9.844, 1.242, 8.059], [0.072, 10.287, 5.855], [0.232, 5.026, 5.207], [1.453, 9.308, 10.628], [2.716, 5.594, 5.62], [6.854, 4.629, 5.902], [5.634, 1.477, 6.269], [7.288, 1.22, 8.46], [9.219, 1.719, 16.063], [9.772, 1.103, 6.407], [1.494, 9.025, 12.286], [5.046, 8.304, 6.848], [3.22, 8.6, 8.578], [7.627, 6.438, 11.044], [7.401, 5.997, 9.509], [6.85, 6.189, 6.412], [1.682, 8.479, 9.23], [0.929, 5.877, 7.635], [10.278, 2.436, 5.609], [5.119, 1.614, 11.61], [7.044, 1.832, 6.964], [5.752, 0.198, 14.47], [2.995, 3.084, 21.9], [9.934, 3.453, 15.031], [1.746, 6.576, 23.486], [5.849, 4.831, 23.91], [7.898, 3.321, 14.475], [2.985, 10.04, 19.687], [0.6, 4.827, 23.913], [1.747, 3.078, 23.486], [4.166, 1.365, 20.285], [8.244, 3.078, 21.9], [7.09, 1.115, 19.758], [0.829, 3.368, 16.631], [9.658, 8.326, 22.382], [6.996, 3.079, 23.487], [1.552, 6.135, 17.379], [2.836, 3.032, 19.74], [0.602, 8.327, 23.906], [4.409, 8.33, 22.382], [5.523, 10.08, 22.097], [1.476, 4.49, 19.457], [7.226, 3.222, 16.32], [1.857, 1.311, 18.961], [0.601, 1.329, 23.909], [8.243, 6.582, 21.9], [9.547, 1.306, 20.376], [4.021, 6.527, 17.794], [5.518, 8.224, 18.271], [3.042, 4.832, 23.858], [5.314, 4.846, 18.303], [0.272, 6.575, 22.097], [6.784, 1.265, 16.992], [0.159, 6.999, 15.05], [1.753, 8.658, 18.995], [8.606, 10.109, 19.721], [9.489, 8.359, 20.336], [0.274, 3.079, 22.096], [2.993, 10.078, 21.898], [9.777, 10.224, 18.073], [9.659, 4.827, 22.383], [6.036, 4.87, 16.471], [7.24, 8.732, 19.149], [0.273, 1.432, 17.431], [0.17, 8.179, 12.795], [8.293, 1.332, 23.858], [1.745, 10.077, 23.483], [8.338, 6.801, 19.667], [8.954, 4.48, 16.575], [4.54, 10.139, 18.326], [9.659, 1.329, 22.382], [5.851, 1.329, 23.912], [6.995, 6.579, 23.485], [8.32, 2.883, 19.847], [3.043, 8.329, 23.857], [5.542, 1.425, 18.521], [3.043, 1.33, 23.851], [4.136, 8.31, 20.18], [8.29, 4.83, 23.855], [4.409, 4.83, 22.383], [9.08, 4.872, 20.096], [8.294, 8.329, 23.858], [8.243, 10.08, 21.901], [10.466, 4.761, 17.949], [5.522, 3.079, 22.098], [2.994, 6.579, 21.9], [5.852, 8.332, 23.909], [9.732, 2.883, 18.504], [0.27, 10.078, 22.096], [4.2, 3.028, 18.232], [4.411, 1.329, 22.381], [6.997, 10.079, 23.487], [5.522, 6.581, 22.095], [2.594, 8.171, 16.213], [4.602, 8.661, 10.911], [6.452, 6.352, 19.017], [5.279, 2.686, 15.474], [4.449, 8.673, 14.644], [0.17, 3.056, 11.726], [5.397, 4.695, 14.012], [1.596, 6.118, 13.59], [0.036, 4.634, 13.574], [6.782, 3.431, 18.613], [4.115, 4.812, 20.148], [0.43, 8.387, 17.0], [9.356, 9.041, 15.291], [5.969, 8.426, 16.471], [9.639, 6.711, 18.181], [3.264, 0.93, 14.814], [2.539, 6.6, 19.674], [7.859, 0.126, 15.237]]}, "structure_after_r2SCAN": {"cell_angstrom": [10.5, 10.5, 29.0], "elements": "Si O Si O Si O Si Si O O O Si O Si O O O Si O O O O Si O Si O O O O Si O O O O O O Si Si Si Si Si O O O O O Si O O O O O O O O O Si O O O Si Si O O O Si O Si O O Si Si O O Hf Hf O O Hf O Hf O O O O Hf Hf O Hf O Hf O O Hf O O O O O Hf O Hf O O O O Hf O O O O Hf O O Hf O O Hf Hf O O Hf O Hf Hf O Hf O O O Hf O O O Hf O O O O O O Hf Hf O O Sr O O Sr Sr Sr Dy O O O Dy O O O O Dy Dy", "tags": "010100001111110111111101100110010010111010000111100000100001010011010010121221122121122112221112211121211111221211112211122212121221221222121222111111111111111111", "positions_angstrom": [[3.743, 9.258, 7.185], [6.374, 4.694, 9.363], [0.996, 9.025, 6.344], [5.072, 3.126, 10.899], [5.669, 6.847, 7.351], [3.729, 0.395, 7.399], [1.188, 6.043, 6.024], [9.689, 3.949, 5.793], [8.468, 0.048, 13.054], [2.683, 8.007, 12.525], [1.413, 10.275, 13.084], [8.726, 1.401, 9.291], [1.865, 6.932, 9.793], [2.134, 5.346, 10.146], [6.398, 7.084, 8.776], [8.199, 7.33, 13.412], [4.573, 2.108, 12.946], [7.137, 7.416, 12.202], [0.662, 4.653, 9.685], [8.742, 0.113, 10.329], [5.643, 7.065, 12.672], [3.127, 5.718, 14.984], [3.985, 4.706, 6.146], [0.825, 2.062, 13.958], [2.745, 6.535, 16.332], [5.349, 4.508, 5.22], [6.988, 3.467, 7.054], [9.044, 2.725, 10.084], [6.588, 1.047, 11.462], [10.188, 5.199, 8.458], [9.614, 4.097, 7.42], [4.114, 0.443, 10.9], [8.946, 6.193, 8.743], [3.477, 3.138, 6.384], [2.224, 5.006, 11.693], [4.702, 2.614, 8.466], [4.705, 1.354, 14.382], [7.767, -0.051, 11.643], [4.935, 3.863, 9.493], [4.295, 1.884, 7.081], [1.59, 0.724, 14.416], [2.595, 9.152, 6.036], [4.532, 5.652, 7.396], [8.241, 4.316, 5.087], [0.747, 9.041, 7.954], [3.529, 4.757, 9.504], [9.595, 7.826, 14.07], [7.053, 8.919, 11.509], [1.039, 0.154, 15.841], [8.18, 1.117, 6.049], [0.695, 7.567, 5.677], [9.844, 1.242, 8.059], [0.072, 10.287, 5.855], [0.232, 5.026, 5.207], [1.361, 9.27, 10.58], [2.716, 5.594, 5.62], [6.854, 4.629, 5.902], [5.634, 1.477, 6.269], [7.288, 1.22, 8.46], [9.148, 1.636, 15.821], [9.772, 1.103, 6.407], [1.399, 8.934, 12.217], [5.046, 8.304, 6.848], [3.22, 8.6, 8.578], [7.63, 6.383, 11.017], [7.404, 5.982, 9.481], [6.85, 6.189, 6.412], [1.673, 8.449, 9.208], [0.929, 5.877, 7.635], [10.278, 2.436, 5.609], [5.056, 1.576, 11.468], [7.044, 1.832, 6.964], [5.696, 0.096, 14.262], [2.875, 3.036, 21.644], [9.836, 3.373, 14.81], [1.626, 6.528, 23.23], [5.73, 4.782, 23.654], [7.788, 3.248, 14.251], [2.886, 9.995, 19.442], [0.48, 4.779, 23.656], [1.627, 3.03, 23.23], [4.059, 1.32, 20.031], [8.125, 3.03, 21.644], [6.958, 1.061, 19.521], [0.717, 3.328, 16.431], [9.538, 8.278, 22.126], [6.877, 3.031, 23.23], [1.451, 6.083, 17.218], [2.722, 2.99, 19.498], [0.482, 8.279, 23.65], [4.289, 8.282, 22.126], [5.404, 10.032, 21.84], [1.352, 4.432, 19.246], [7.132, 3.163, 16.083], [1.743, 1.26, 18.748], [0.482, 1.281, 23.653], [8.124, 6.533, 21.643], [9.425, 1.254, 20.124], [3.919, 6.494, 17.551], [5.416, 8.168, 18.066], [2.923, 4.784, 23.602], [5.196, 4.793, 18.04], [0.152, 6.527, 21.84], [6.722, 1.201, 16.793], [0.002, 6.816, 14.937], [1.657, 8.608, 18.764], [8.479, 10.055, 19.487], [9.384, 8.31, 20.082], [0.155, 3.031, 21.84], [2.873, 10.03, 21.642], [9.64, 10.167, 17.837], [9.539, 4.778, 22.127], [5.91, 4.797, 16.21], [7.116, 8.662, 18.96], [0.153, 1.37, 17.248], [0.092, 8.051, 12.712], [8.174, 1.284, 23.602], [1.626, 10.029, 23.227], [8.218, 6.756, 19.426], [8.845, 4.409, 16.343], [4.437, 10.091, 18.081], [9.54, 1.281, 22.126], [5.731, 1.28, 23.655], [6.875, 6.531, 23.229], [8.186, 2.823, 19.601], [2.924, 8.281, 23.6], [5.424, 1.39, 18.276], [2.923, 1.282, 23.595], [4.032, 8.262, 19.933], [8.171, 4.782, 23.598], [4.289, 4.782, 22.127], [8.954, 4.819, 19.835], [8.174, 8.281, 23.602], [8.123, 10.032, 21.645], [10.335, 4.709, 17.737], [5.403, 3.031, 21.842], [2.874, 6.531, 21.643], [5.732, 8.283, 23.653], [9.596, 2.827, 18.268], [0.15, 10.03, 21.84], [4.068, 2.984, 17.982], [4.291, 1.281, 22.124], [6.877, 10.031, 23.231], [5.403, 6.533, 21.839], [2.453, 8.063, 15.932], [4.549, 8.661, 10.856], [6.341, 6.285, 18.758], [5.171, 2.568, 15.31], [4.385, 8.586, 14.5], [0.359, 2.913, 11.592], [5.212, 4.564, 13.779], [1.491, 6.054, 13.468], [-0.019, 4.522, 13.335], [6.642, 3.376, 18.381], [3.995, 4.769, 19.895], [0.324, 8.307, 16.851], [9.328, 8.954, 15.178], [5.952, 8.427, 16.288], [9.514, 6.66, 17.94], [3.213, 0.75, 14.687], [2.434, 6.535, 19.441], [7.776, -0.008, 15.145]]}, "notes_on_the_results": {"known_limit": "Where our DFT code holds a lanthanide's 4f shell in the core, it uses pslibrary's PAW files with an added f projector. That projector was set by agreement with VASP, so a repeat in VASP isn't wholly independent. "}, "run_times": ["melt and quench of 2 cells with the learned potential PET-MAD, 64 runs (162 atoms): 2,756 to 5,917 s each on 4 vCPUs (AMD EPYC, Intel Xeon).", "r²SCAN relaxation in our DFT code, 128 runs (162 atoms): 117 to 657 s each on 16 vCPUs (AMD EPYC, Intel Xeon).", "HSE06 single point in our DFT code, 3 runs (162 atoms): 577 to 1,061 s each on 16 vCPUs (AMD EPYC, Intel Xeon)."]}